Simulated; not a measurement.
{"series": "Guests making the same hops into vacancies of amorphous Ta₃₉Al₁₄N₄₇, in which only the guest changes", "guest": "Pd", "host": "amorphous Ta₃₉Al₁₄N₄₇", "what": "One Pd atom on a site of Ta, hopping into a vacancy of that site's element beside it. A real glass needn't diffuse by vacancies, which can close up, above all when it's warm.", "method": "Plane-wave PAW DFT in our DFT code, in neutral cells at the host's own lattice, with a Gaussian smearing of 0.1 eV and no vibrational terms. r²SCAN relaxed the atoms to about 0.025 eV/Å, and ran climbing-image elastic bands to 0.06, at the one k-point (¼, ¼, ¼) and without the program's default test that a top has only one unstable direction. Its energies are single points with a search for lower electronic states, on a shifted 2×2×2 mesh, with a smooth cutoff centred on 510 eV, and are extrapolated to no smearing. PBEsol and RPBE have the same structures, scaled to the host's volume in that functional, with no relaxation or search of their own, so a very low barrier can come out negative. They start from r²SCAN's state, or for a foreign guest from V to Ni afresh, with a moment on it.", "search": "The learned potential PET-MAD-S 1.6 tried 24 random vacancies, each with up to three of its nearest like atoms. 22 stayed open at both ends of a hop with a barrier, and each took its easiest such hop. r²SCAN ran 12 of them for the host's own atom, and these are among those that it confirmed. So they aren't a fair sample of all its sites, and probably favour that atom over a guest. A guest starts from that atom's band. The potential also relaxed three bowed paths for it, and r²SCAN ran the lowest that went another way, if that was about as low. Other neighbours' hops, and the vacancy's way back round the guest, weren't tried.", "definitions": "The substitution energy is that of exchanging a host atom for the guest, with both elements as reservoirs. It and the binding count from any lower state to which the host relaxed once its atom was put back (host_settled_by_eV). A vacancy's formation energy is against its own element too. The binding is positive where the guest makes the vacancy cheaper to form. The barrier is the path's top over its start. The activation over the host's own atom is the guest's barrier, less that atom's on the same hop and less the binding. An element's reference is its crystal, relaxed in each functional: face-centred cubic Pd (μB an atom: 0.4 in r²SCAN, 0.2 in PBEsol, 0.4 in RPBE, though the real metal is no magnet); body-centred cubic Ta. A rate is (kT/h) exp(−barrier/kT), with that prefactor assumed, for a guest that is already at the start. It ignores the hop back, and so is no rate of diffusion. Neighbours lie within 0.45 Å of the sum of the two covalent radii. Charges and volumes are Bader's, and are null where the program warned of unstable basins at or beside the guest, and for Be, whose charges proved erratic. Moments are Hirshfeld's, and in a host that is otherwise no magnet a small one on the cell alone may be an artefact. atoms_near lists those within 3.6 Å of the guest, by their x, y and z from it in Å. band is at the one k-point, and gives each image's distance of the guest from its start in Å, and its energy in eV. Of the other bands, an unfinished one was usually stopped as too high, so its top is no saddle, and one to no well ends under 0.05 eV below its top. band's_warnings are the program's own codes. estimated_change_at_a_relaxed_volume_eV comes from the pressures and the bulk modulus, and isn't included in any value.", "lab_check": "This sort of host hasn't been checked. In metallic glasses, changes between guests in the main method's mean activation over the host's own atom missed those in measured activation energies of diffusion by 105% of their size.", "known_errors": "Sites differ, and one guest's barriers in one host scatter by a median 60% of their mean. A missed path leaves a barrier too high. Twice as many bowed paths from another seed moved 48 barriers by a mean of 0.000 eV (0.0% of their mean size). Going from the one k-point to the mesh moved 1309 barriers of voids and vacancies by a mean of 0.05 eV (5% of their mean size), and a 3×3×3 mesh then moved 16 voids' barriers by a mean of 0.02 eV (1% of their mean size). VASP's r²SCAN, on the same structures, differed from 23 barriers by a mean of 0.005 eV (0.5% of their mean size). The test of a top's order left 13 voids' barriers unchanged, 12 of them in metallic glasses. Three more, in trial cells of nitrides, gave no comparison, as the repeat found a lower start. No larger cell was tried.", "the_host": {"cells": "3 periodic cells with no surface, chosen from four or five for a low energy and no strong Bragg peak, though so small a cell can be partly ordered or demixed. Learned potentials quenched them from the melt (NEP89, under 1 GPa, at about 500 and 600 K/ps; PET-MAD-S 1.6 at about 200 K/ps), with springs to keep hot anions from pairing. The learned PET-MAD-S 1.6 annealed each briefly and kept whichever of 430 or more local disturbances, swaps of unlike atoms among them, lowered it, and r²SCAN relaxed it to about zero stress. Such a glass can still settle further, and a deposited film can be more porous, less pure or crystalline.", "atoms_in_a_cell": {"Al": 16, "N": 52, "Ta": 44}, "in_r²SCAN_without_spin": {"density_g_cm3": 11.05, "one_cell's_rough_bulk_modulus_GPa": 220, "states_at_the_Fermi_level_per_eV_and_atom": 0.23}}, "over_the_hops": {"on_Ta_sites": {"substitution_energy_eV": {"count": 4, "mean": {"r²SCAN": 1.45, "PBEsol": 1.65, "RPBE": 1.28}, "r²SCAN's_range": [1.2, 2.02], "r²SCAN's_standard_error": 0.19, "methods'_agreement_beyond_0.05_eV": {"on_each_member's_sign": {"agree": 4, "disagree": 0}, "on_each_pair's_order": {"agree": 3, "disagree": 1, "too_close_to_tell": 2}}}, "binding_to_the_vacancy_eV": {"count": 3, "mean": {"r²SCAN": -0.66, "PBEsol": -0.59, "RPBE": -0.56}, "r²SCAN's_range": [-1.38, -0.25], "r²SCAN's_standard_error": 0.36, "methods'_agreement_beyond_0.05_eV": {"on_each_member's_sign": {"agree": 3, "disagree": 0}, "on_each_pair's_order": {"agree": 3, "disagree": 0}}}, "barrier_eV": {"count": 4, "mean": {"r²SCAN": 0.63, "PBEsol": 0.59, "RPBE": 0.61}, "r²SCAN's_range": [0.27, 0.96], "r²SCAN's_standard_error": 0.16, "methods'_agreement_beyond_0.05_eV": {"on_each_member's_sign": {"agree": 4, "disagree": 0}, "on_each_pair's_order": {"agree": 6, "disagree": 0}}}, "activation_over_the_host's_own_atom_eV": {"count": 3, "mean": {"r²SCAN": -0.38, "PBEsol": -0.41, "RPBE": -0.43}, "r²SCAN's_range": [-1.57, 1.08], "r²SCAN's_standard_error": 0.78, "methods'_agreement_beyond_0.05_eV": {"on_each_member's_sign": {"agree": 3, "disagree": 0}, "on_each_pair's_order": {"agree": 3, "disagree": 0}}}}}, "hops": [{"hop": 1, "cell": 1, "between_sites_of": "Ta", "barrier_eV": {"r²SCAN": 0.96, "PBEsol": 1.13, "RPBE": 0.96}, "end_over_start_eV": {"r²SCAN": -0.17, "PBEsol": -0.05, "RPBE": -0.23}, "substitution_energy_eV": {"r²SCAN": 1.2, "PBEsol": 1.36, "RPBE": 1.11}, "binding_to_the_vacancy_eV": {"r²SCAN": -0.35, "PBEsol": -0.36, "RPBE": -0.28}, "activation_over_the_host's_own_atom_eV": {"r²SCAN": -0.64, "PBEsol": -0.48, "RPBE": -0.69}, "barrier_of_the_host's_own_atom_eV": {"r²SCAN": 1.95, "PBEsol": 1.96, "RPBE": 1.94}, "vacancy's_formation_energy_with_no_guest_eV": {"r²SCAN": 3.14, "PBEsol": 3.39, "RPBE": 2.72}, "log10_of_the_hop's_rate_per_s": {"100 °C": {"r²SCAN": -0.1, "PBEsol": -2.3, "RPBE": -0.1, "spread": 2.2}, "400 °C": {"r²SCAN": 6.0, "PBEsol": 4.7, "RPBE": 5.9, "spread": 1.3}}, "in_r²SCAN": {"with_no_vacancy": {"distance_from_the_site_Å": 0.4, "neighbours": {"N": {"count": 2, "shortest_Å": 2.31, "mean_Å": 2.33}, "Ta": {"count": 11, "shortest_Å": 2.86, "mean_Å": 3.1}}, "charge_e": -0.5, "volume_Å³": 18.4, "moment_μB": 0.0}, "at_the_start": {"neighbours": {"N": {"count": 2, "shortest_Å": 2.34, "mean_Å": 2.36}, "Ta": {"count": 9, "shortest_Å": 2.77, "mean_Å": 3.05}}, "charge_e": -0.44, "volume_Å³": 19.3, "moment_μB": 0.0, "atoms_near": "N 0.58 -0.62 -2.18; N -2.31 -0.01 0.58; N 1.88 -1.89 0.56; Ta -1.83 1.89 0.86; Ta 0.77 1.71 2.16; Ta 2.79 0.09 0.65; Ta -1.47 -0.51 2.44; Ta 0.48 2.87 -0.42; Ta 2.21 -1.63 -1.50; Al 0.52 0.98 -3.03; N 2.32 2.17 0.59; Ta -2.74 -1.75 -0.20; Ta 1.50 -1.34 2.67; N -2.20 -1.44 -2.07; Ta -0.64 -3.01 1.39; N 0.38 0.15 3.37; Ta -0.54 -2.14 -2.80"}, "at_the_top": {"neighbours": {"Al": {"count": 1, "shortest_Å": 2.53, "mean_Å": 2.53}, "N": {"count": 2, "shortest_Å": 2.34, "mean_Å": 2.34}, "Ta": {"count": 4, "shortest_Å": 2.56, "mean_Å": 2.91}}, "charge_e": -0.47, "volume_Å³": 21.4, "moment_μB": 0.0}, "moving_most_across_the_top": "the guest", "at_the_end": {"neighbours": {"Al": {"count": 2, "shortest_Å": 2.78, "mean_Å": 2.87}, "N": {"count": 2, "shortest_Å": 2.07, "mean_Å": 2.1}, "Ta": {"count": 6, "shortest_Å": 2.78, "mean_Å": 2.92}}, "charge_e": -0.3, "volume_Å³": 18.1, "moment_μB": 0.0}, "jump_Å": 3.79, "neighbours_left_behind": 10, "other_atoms_that_moved_over_1_Å": [], "band": [[0.0, 0.0], [0.1, 0.08], [1.2, 0.98], [2.3, 0.59], [3.3, -0.05], [3.8, -0.27], [3.8, -0.11], [3.8, -0.17]], "band's_warnings": ["neb_end_point"], "other_bands'_tops_eV": ["0.98"], "moved_with_spin": false, "rise_in_the_cell's_pressure_from_start_to_top_GPa": 0.67, "estimated_change_at_a_relaxed_volume_eV": {"barrier": -0.01}}}, {"hop": 2, "cell": 1, "between_sites_of": "Ta", "barrier_eV": {"r²SCAN": 0.48, "PBEsol": 0.34, "RPBE": 0.47}, "end_over_start_eV": {"r²SCAN": -0.44, "RPBE": -0.58}, "substitution_energy_eV": {"r²SCAN": 1.32, "PBEsol": 1.56, "RPBE": 1.15}, "binding_to_the_vacancy_eV": {"r²SCAN": -1.38, "PBEsol": -1.32, "RPBE": -1.21}, "activation_over_the_host's_own_atom_eV": {"r²SCAN": 1.08, "PBEsol": 0.99, "RPBE": 0.94}, "barrier_of_the_host's_own_atom_eV": {"r²SCAN": 0.77, "PBEsol": 0.67, "RPBE": 0.74}, "vacancy's_formation_energy_with_no_guest_eV": {"r²SCAN": 3.38, "PBEsol": 4.07, "RPBE": 2.87}, "log10_of_the_hop's_rate_per_s": {"100 °C": {"r²SCAN": 6.4, "PBEsol": 8.3, "RPBE": 6.5, "spread": 1.9}, "400 °C": {"r²SCAN": 9.6, "PBEsol": 10.6, "RPBE": 9.6, "spread": 1.0}}, "in_r²SCAN": {"with_no_vacancy": {"distance_from_the_site_Å": 0.9, "neighbours": {"Al": {"count": 1, "shortest_Å": 2.47, "mean_Å": 2.47}, "N": {"count": 2, "shortest_Å": 2.07, "mean_Å": 2.07}, "Ta": {"count": 7, "shortest_Å": 2.64, "mean_Å": 3.12}}, "charge_e": -0.35, "volume_Å³": 18.1, "moment_μB": 0.0}, "at_the_start": {"neighbours": {"Al": {"count": 2, "shortest_Å": 2.89, "mean_Å": 2.94}, "N": {"count": 4, "shortest_Å": 2.19, "mean_Å": 2.34}, "Ta": {"count": 5, "shortest_Å": 2.61, "mean_Å": 2.9}}, "charge_e": 0.02, "volume_Å³": 16.7, "moment_μB": 0.0, "atoms_near": "N 0.53 -0.45 -2.07; N -1.77 0.22 1.40; N 1.41 -0.02 1.93; N -1.60 1.34 -1.37; Ta 0.94 -2.00 1.39; Ta -2.66 -0.06 -0.38; Ta -0.55 -2.12 -1.67; N 2.03 1.97 0.10; Al -0.29 1.13 -2.64; Ta -0.42 0.14 2.90; Al 2.92 0.49 -0.44; N -2.47 -2.09 -0.63; Ta 2.01 1.95 2.14; Ta 2.23 -1.58 -2.25"}, "at_the_top": {"neighbours": {"Al": {"count": 1, "shortest_Å": 2.96, "mean_Å": 2.96}, "N": {"count": 4, "shortest_Å": 2.19, "mean_Å": 2.26}, "Ta": {"count": 4, "shortest_Å": 2.83, "mean_Å": 3.02}}, "charge_e": 0.35, "volume_Å³": 17.1, "moment_μB": 0.0, "atoms_near": "N 2.00 0.84 -0.27; N -1.46 0.23 -1.66; N -1.77 -0.84 1.15; N 1.27 -1.20 1.56; N -1.09 2.17 1.32; Ta 2.03 0.85 1.79; Ta -0.47 -0.88 2.68; Ta -2.62 -1.05 -0.63; Al -0.14 0.03 -2.95; N 0.54 -1.63 -2.55; Al 2.94 -0.59 -0.88; Ta 0.71 -3.16 1.30; N 0.72 1.59 -3.10"}, "moving_most_across_the_top": "the guest", "at_the_end": {"neighbours": {"Al": {"count": 1, "shortest_Å": 3.0, "mean_Å": 3.0}, "N": {"count": 3, "shortest_Å": 2.12, "mean_Å": 2.21}, "Ta": {"count": 5, "shortest_Å": 2.67, "mean_Å": 3.04}}, "charge_e": 0.18, "volume_Å³": 18.2, "moment_μB": 0.0}, "jump_Å": 3.08, "neighbours_left_behind": 9, "other_atoms_that_moved_over_1_Å": ["N 1.4"], "band": [[0.0, 0.0], [0.2, -0.02], [0.4, 0.36], [1.1, 0.45], [1.7, 0.33], [2.3, -0.12], [2.6, -0.22], [2.9, -0.23], [3.1, -0.43], [3.1, -0.48], [3.1, -0.54]], "band's_warnings": ["neb_end_point"], "moved_with_spin": false, "rise_in_the_cell's_pressure_from_start_to_top_GPa": -0.54, "estimated_change_at_a_relaxed_volume_eV": {"barrier": 0.04}}, "notes_on_the_results": {"doubts": ["At the end, a host atom lies over 1 Å from its place in the hop of the host's own atom."]}}, {"hop": 3, "cell": 2, "between_sites_of": "Ta", "no_binding": "The guest's places with and without the vacancy are 1.0 Å apart, so the difference between two sites might count as binding.", "barrier_eV": {"r²SCAN": 0.82, "PBEsol": 0.71, "RPBE": 0.74}, "end_over_start_eV": {"r²SCAN": 0.31, "PBEsol": 0.05, "RPBE": 0.26}, "substitution_energy_eV": {"r²SCAN": 1.26, "PBEsol": 1.56, "RPBE": 1.01}, "barrier_of_the_host's_own_atom_eV": {"r²SCAN": 1.05, "PBEsol": 1.41, "RPBE": 1.13}, "vacancy's_formation_energy_with_no_guest_eV": {"r²SCAN": 2.57, "PBEsol": 2.83, "RPBE": 1.99}, "log10_of_the_hop's_rate_per_s": {"100 °C": {"r²SCAN": 1.9, "PBEsol": 3.3, "RPBE": 2.9, "spread": 1.4}, "400 °C": {"r²SCAN": 7.0, "PBEsol": 7.8, "RPBE": 7.6, "spread": 0.8}}, "in_r²SCAN": {"with_no_vacancy": {"distance_from_the_site_Å": 0.8, "neighbours": {"N": {"count": 2, "shortest_Å": 2.07, "mean_Å": 2.14}, "Ta": {"count": 6, "shortest_Å": 2.67, "mean_Å": 3.07}}, "charge_e": 0.04, "volume_Å³": 20.2, "moment_μB": 0.0}, "at_the_start": {"neighbours": {"N": {"count": 3, "shortest_Å": 1.99, "mean_Å": 2.16}, "Ta": {"count": 5, "shortest_Å": 2.73, "mean_Å": 2.9}}, "charge_e": 0.12, "volume_Å³": 18.0, "moment_μB": 0.0, "atoms_near": "N 0.00 -1.64 1.13; N 1.20 0.98 -1.57; N -1.70 0.74 1.34; Ta 1.09 -1.10 -2.25; Ta 1.72 -2.09 0.40; Ta -0.94 2.51 1.01; Ta 2.82 0.81 -0.29; N 0.81 2.07 2.01; N -0.99 2.60 -1.17; N -0.86 -0.69 -2.89; N 2.81 -0.27 1.45; Ta -0.29 1.52 -2.80; N 3.07 -1.03 -1.08; N -3.36 0.59 -0.99; Al -0.79 -3.27 1.26"}, "at_the_top": {"neighbours": {"N": {"count": 3, "shortest_Å": 1.99, "mean_Å": 2.17}, "Ta": {"count": 5, "shortest_Å": 2.66, "mean_Å": 2.96}}, "charge_e": 0.16, "volume_Å³": 18.1, "moment_μB": 0.0}, "moving_most_across_the_top": "the guest", "at_the_end": {"neighbours": {"N": {"count": 4, "shortest_Å": 1.98, "mean_Å": 2.09}, "Ta": {"count": 5, "shortest_Å": 2.71, "mean_Å": 3.05}}, "charge_e": 0.6, "volume_Å³": 16.3, "moment_μB": 0.0}, "jump_Å": 1.5, "neighbours_left_behind": 3, "other_atoms_that_moved_over_1_Å": [], "band": [[0.0, 0.0], [0.2, 0.08], [0.5, 0.5], [0.8, 0.8], [1.2, 0.62], [1.3, 0.55], [1.3, 0.54], [1.4, 0.47], [1.5, 0.21], [1.5, 0.23], [1.5, 0.22]], "band's_warnings": ["neb_end_point"], "moved_with_spin": false, "rise_in_the_cell's_pressure_from_start_to_top_GPa": 0.21, "estimated_change_at_a_relaxed_volume_eV": {"barrier": 0.0}}}, {"hop": 4, "cell": 3, "between_sites_of": "Ta", "doubts": ["Some of these results are doubtful; see the notes after them."], "barrier_eV": {"r²SCAN": 0.27, "PBEsol": 0.19, "RPBE": 0.25}, "substitution_energy_eV": {"r²SCAN": 2.02, "PBEsol": 2.11, "RPBE": 1.85}, "binding_to_the_vacancy_eV": {"r²SCAN": -0.25, "PBEsol": -0.09, "RPBE": -0.18}, "activation_over_the_host's_own_atom_eV": {"r²SCAN": -1.57, "PBEsol": -1.74, "RPBE": -1.53}, "barrier_of_the_host's_own_atom_eV": {"r²SCAN": 2.09, "PBEsol": 2.01, "RPBE": 1.96}, "vacancy's_formation_energy_with_no_guest_eV": {"r²SCAN": 1.34, "PBEsol": 1.52, "RPBE": 1.1}, "log10_of_the_hop's_rate_per_s": {"100 °C": {"r²SCAN": 9.3, "PBEsol": 10.4, "RPBE": 9.5, "spread": 1.1}, "400 °C": {"r²SCAN": 11.2, "PBEsol": 11.7, "RPBE": 11.3, "spread": 0.5}}, "in_r²SCAN": {"with_no_vacancy": {"distance_from_the_site_Å": 0.9, "neighbours": {"Al": {"count": 1, "shortest_Å": 2.53, "mean_Å": 2.53}, "N": {"count": 2, "shortest_Å": 2.06, "mean_Å": 2.08}, "Ta": {"count": 6, "shortest_Å": 2.51, "mean_Å": 2.87}}, "charge_e": -0.57, "volume_Å³": 19.1, "moment_μB": 0.0}, "at_the_start": {"neighbours": {"Al": {"count": 1, "shortest_Å": 2.77, "mean_Å": 2.77}, "N": {"count": 2, "shortest_Å": 2.12, "mean_Å": 2.21}, "Ta": {"count": 6, "shortest_Å": 2.6, "mean_Å": 2.88}}, "volume_Å³": 19.3, "moment_μB": 0.0}, "at_the_top": {"neighbours": {"N": {"count": 2, "shortest_Å": 2.15, "mean_Å": 2.22}, "Ta": {"count": 7, "shortest_Å": 2.72, "mean_Å": 2.99}}, "charge_e": -0.26, "volume_Å³": 19.2, "moment_μB": 0.0, "atoms_near": "N -0.68 1.78 0.99; N 0.97 0.02 -2.08; N -1.92 -1.58 0.72; Ta 1.83 -0.90 1.80; Ta 1.63 -1.91 -1.11; Ta 1.06 1.53 2.02; N -0.33 -2.26 -1.77; Ta -2.52 1.43 0.40; Ta 2.69 0.66 -1.06; Ta -1.06 -3.16 -0.16; N 2.51 2.25 0.40; N 3.31 -0.70 0.40; Ta -0.33 -1.02 -3.32; Al -1.32 -2.08 2.47"}, "moving_most_across_the_top": "the guest", "jump_Å": 3.12, "neighbours_left_behind": 5, "other_atoms_that_moved_over_1_Å": [], "band": [[0.0, 0.0], [0.1, 0.25], [0.7], [1.9, -0.2], [3.0, -0.56], [3.1, -0.41], [3.1, -0.8], [3.1, -1.05], [3.1, -0.43], [3.1, -0.54], [3.1, -0.54]], "band's_warnings": ["neb_end_point"], "moved_with_spin": false, "rise_in_the_cell's_pressure_from_start_to_top_GPa": 0.37, "estimated_change_at_a_relaxed_volume_eV": {"barrier": 0.01}}, "notes_on_the_results": {"doubts": ["Between its ends the band dips 0.5 eV below both, so the barrier isn't that of leaving the lowest state on the way."]}}], "run_times": ["r²SCAN relaxations and elastic bands in our DFT code, for a hop into a vacancy, 4 runs (111 atoms): 35 to 70 s each on one H200.", "searches for lower electronic states, and single points in r²SCAN, PBEsol and RPBE, in our DFT code, 7 runs (111 to 112 atoms): 40 to 117 s each on one H200.", "a search for paths on the learned potential PET-MAD-S 1.6, 4 runs (111 atoms): 547 to 1,002 s each on 4 vCPUs (AMD EPYC).", "r²SCAN relaxations and elastic bands in our DFT code, for a hop into a vacancy, 4 runs (111 atoms): 54 to 84 s each on one H100.", "searches for lower electronic states, and single points in r²SCAN, PBEsol and RPBE, in our DFT code, 8 runs (111 to 112 atoms): 40 to 144 s each on one H100.", "r²SCAN relaxations in our DFT code, of a guest on the host's site, 4 runs (112 atoms): 322 to 426 s each on 8 vCPUs (AMD EPYC 9755).", "r²SCAN relaxation of an element's crystal in our DFT code, 2 runs (1 atoms): 9 to 11 s each on 8 vCPUs (AMD EPYC).", "PBEsol relaxation of an element's crystal in our DFT code, 2 runs (1 atoms): 8 to 9 s each on 8 vCPUs (AMD EPYC).", "RPBE relaxation of an element's crystal in our DFT code, 2 runs (1 atoms): 8 to 9 s each on 8 vCPUs (AMD EPYC)."]}